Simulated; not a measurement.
{"formula": "Al5C3N", "space_group": "P6_3/mmc", "property": "phonon spectrum", "method": {"name": "harmonic phonons by finite displacements in r²SCAN", "program": "The DFT code for the forces and phonopy 4.13 for the interpolation, with our own scripts for the force constants and sums", "known_error": "In our tests of r²SCAN on insulators without moments, the highest optical frequency at Γ, without any longitudinal shift, was typically 1.3% from the measured one (91 crystals) and the entropy at 298 K 1.2% (62), with nine in ten within about 6 and 4%, but one soft polar mode was 30% too low."}, "notes": ["The force constants are from frozen waves at 8 distinct wavevectors, on a superlattice that is at least 11 Å across.", "The LO–TO splitting is from Born charges and ε∞ found by perturbation theory with r²SCAN.", "The optical frequencies at Γ are without the shift of the longitudinal modes.", "The sums over the modes are given whether or not the crystal survives to each temperature, and leave out anharmonicity and thermal expansion.", "An instability between the calculated wavevectors could be missed, as could a weak one to a uniform strain.", "The Debye temperature is that of a Debye spectrum with the same mean frequency, and can lie far from the usual one, which rests on the sound waves.", "The dispersion's lines are in the reciprocal axes of the conventional cell, and run from Γ up to the wave that doubles the primitive cell. A point with * is interpolated, which is least sure for the lowest branches, and can make a real mode imaginary. At ζ = 0 the longitudinal modes have their shift for that direction.", "The remaining notes are on the crystal's structure and ground state.", "A measured crystal that otherwise matches it is reported with a distortion to a lower symmetry, which the calculated one lacks.", "The gap in r²SCAN is typically 20 to 30% too narrow, by our tests."], "structure": {"cell": {"a": 3.328, "c": 20.806}, "sites": [["Al", "2c", "1/3", "2/3", 0.25], ["Al", "4e", 0, 0, 0.1541], ["Al", "4f", "1/3", "2/3", 0.0479], ["C", "2a", 0, 0, 0], ["C", "4f", "1/3", "2/3", 0.14], ["N", "2b", 0, 0, 0.25]], "relaxed_in": "r²SCAN", "starting_structure": "a measured one from the Crystallography Open Database"}, "values": {"has_imaginary_modes": false, "highest_frequency_cm-1": 893, "optical_frequencies_at_gamma_cm-1": [91, 91, 112, 112, 165, 166, 168, 168, 204, 204, 226, 228, 228, 279, 279, 287, 287, 300, 300, 304, 304, 317, 355, 389, 408, 434, 434, 434, 434, 508, 520, 531, 619, 647, 647, 647, 647, 659, 758, 758, 758, 758, 759, 759, 760, 760, 786, 806, 848, 859, 860], "highest_longitudinal_frequency_at_gamma_cm-1": 893, "frequencies_at_zone_boundary_cm-1": {"A": [52, 52, 52, 52, 84, 84, 145, 145, 145, 145, 218, 218, 218, 218, 240, 240, 283, 283, 283, 283, 302, 302, 302, 302, 346, 346, 397, 397, 434, 434, 434, 434, 515, 515, 618, 618, 647, 647, 647, 647, 758, 758, 758, 758, 760, 760, 760, 760, 786, 786, 849, 849, 859, 859], "M": [133, 161, 181, 199, 215, 232, 254, 256, 258, 261, 267, 292, 293, 305, 311, 318, 344, 361, 371, 382, 382, 382, 434, 462, 465, 465, 470, 471, 501, 528, 552, 554, 557, 563, 585, 604, 609, 629, 629, 644, 649, 656, 735, 739, 759, 760, 760, 761, 767, 768, 790, 793, 798, 800], "L": [146, 146, 187, 187, 234, 234, 244, 244, 261, 261, 283, 283, 297, 297, 315, 315, 351, 351, 378, 378, 382, 382, 450, 450, 465, 465, 466, 466, 517, 517, 551, 551, 564, 564, 590, 590, 629, 629, 629, 629, 654, 654, 737, 737, 759, 759, 761, 761, 767, 767, 792, 792, 799, 799]}, "dispersion_cm-1": {"(ζ, 0, 0)": {"ζ = 0": [0, 0, 0, 91, 91, 112, 112, 165, 166, 168, 171, 204, 204, 226, 228, 228, 279, 279, 287, 287, 300, 300, 304, 304, 317, 355, 389, 408, 434, 434, 434, 508, 514, 520, 531, 619, 647, 647, 647, 659, 670, 758, 758, 758, 758, 759, 760, 760, 786, 806, 848, 859, 860, 893], "ζ = 1/4*": [136, 144, 146, 171, 179, 181, 195, 219, 221, 236, 256, 260, 282, 285, 291, 295, 305, 330, 337, 347, 348, 360, 380, 381, 402, 402, 405, 448, 457, 469, 469, 488, 529, 541, 555, 584, 587, 638, 640, 641, 641, 672, 755, 762, 763, 763, 764, 776, 792, 811, 835, 846, 865, 870], "ζ = 1/2": [133, 161, 181, 199, 215, 232, 254, 256, 258, 261, 267, 292, 293, 305, 311, 318, 344, 361, 371, 382, 382, 382, 434, 462, 465, 465, 470, 471, 501, 528, 552, 554, 557, 563, 585, 604, 609, 629, 629, 644, 649, 656, 735, 739, 759, 760, 760, 761, 767, 768, 790, 793, 798, 800]}, "(ζ, ζ, 0)": {"ζ = 0": [0, 0, 0, 91, 91, 112, 112, 165, 166, 168, 171, 204, 204, 226, 228, 228, 279, 279, 287, 287, 300, 300, 304, 304, 317, 355, 389, 408, 434, 434, 434, 508, 514, 520, 531, 619, 647, 647, 647, 659, 670, 758, 758, 758, 758, 759, 760, 760, 786, 806, 848, 859, 860, 893], "ζ = 1/3": [139, 139, 224, 227, 228, 228, 255, 255, 293, 300, 312, 312, 325, 345, 355, 355, 370, 370, 404, 404, 407, 434, 449, 462, 463, 463, 490, 490, 528, 528, 539, 543, 563, 563, 589, 589, 593, 593, 615, 615, 656, 656, 725, 725, 750, 753, 753, 755, 756, 756, 810, 810, 813, 813], "ζ = 1/2": [133, 161, 181, 199, 215, 232, 254, 256, 258, 261, 267, 292, 293, 305, 311, 318, 344, 361, 371, 382, 382, 382, 434, 462, 465, 465, 470, 471, 501, 528, 552, 554, 557, 563, 585, 604, 609, 629, 629, 644, 649, 656, 735, 739, 759, 760, 760, 761, 767, 768, 790, 793, 798, 800]}, "(0, 0, ζ)": {"ζ = 0": [0, 0, 0, 91, 91, 112, 112, 165, 166, 168, 168, 204, 204, 228, 228, 279, 279, 287, 287, 292, 300, 300, 304, 304, 317, 355, 389, 408, 434, 434, 434, 434, 508, 520, 617, 619, 647, 647, 647, 647, 758, 758, 758, 758, 759, 759, 760, 760, 785, 786, 848, 850, 859, 860], "ζ = 1/4*": [26, 26, 42, 76, 76, 126, 126, 126, 161, 161, 204, 209, 209, 225, 225, 272, 280, 280, 286, 286, 301, 301, 303, 303, 331, 353, 391, 404, 434, 434, 434, 434, 510, 519, 618, 619, 647, 647, 647, 647, 758, 758, 758, 758, 759, 759, 760, 760, 785, 786, 848, 849, 859, 859], "ζ = 1/2": [52, 52, 52, 52, 84, 84, 145, 145, 145, 145, 218, 218, 218, 218, 240, 240, 283, 283, 283, 283, 302, 302, 302, 302, 346, 346, 397, 397, 434, 434, 434, 434, 515, 515, 618, 618, 647, 647, 647, 647, 758, 758, 758, 758, 760, 760, 760, 760, 786, 786, 849, 849, 859, 859]}}, "density_of_states": {"bin_width_cm-1": 50, "percent_of_modes": [0, 0, 4, 4, 9, 9, 8, 9, 5, 8, 6, 6, 7, 3, 2, 12, 6, 2]}, "mean_frequency_cm-1": 481, "mean_frequency_by_element_cm-1": {"Al": 372, "C": 625, "N": 593}, "debye_temperature_of_the_mean_frequency_K": 922, "widest_gap_cm-1": 0, "zero_point_energy_meV_per_atom": 89.4, "vibrational_free_energy_meV_per_atom": {"50 K": 89, "100 K": 89, "200 K": 85, "298 K": 75, "600 K": 14, "1000 K": -120}, "vibrational_entropy_J_per_K_mol_atoms": {"50 K": 0.2, "100 K": 1.7, "200 K": 6.8, "298 K": 12.3, "600 K": 25.9, "1000 K": 37.6}, "isochoric_heat_capacity_J_per_K_mol_atoms": {"50 K": 0.8, "100 K": 4.1, "200 K": 11.3, "298 K": 16.2, "600 K": 22.0, "1000 K": 23.8}, "isochoric_specific_heat_at_298_K_J_per_g_K": 0.787, "mean_on_site_force_constant_N_per_m": {"Al": 267, "C": 302, "N": 308}, "rms_displacement_along_one_axis_at_298_K_Å": {"Al": 0.065, "C": 0.063, "N": 0.059}, "rms_displacement_along_one_axis_at_0_K_Å": {"Al": 0.046, "C": 0.051, "N": 0.048}, "rms_displacement_by_axis_at_298_K_Å": {"Al": {"c": 0.07, "perpendicular to c": 0.063}, "C": {"c": 0.066, "perpendicular to c": 0.061}, "N": {"c": 0.056, "perpendicular to c": 0.06}}}, "measured": ["Measured on Al5C3N (P63mc): highest zone-centre phonon 855 cm⁻¹ (powder, Raman backscattering)."], "ground_state": {"method": "r²SCAN", "program": "dft", "energy_above_hull_meV_per_atom": 47, "magnetic_order": "none"}, "notes_on_the_results": {"notes": ["The zone's boundary is listed only where a wave doubles the cell. The softest mode there has 73% of its kinetic energy on Al and 19% on C, and moves the atoms mostly perpendicular to c.", "The spectrum has no gap wider than 6 cm⁻¹.", "The remaining notes are on the crystal's structure and ground state.", "The crystal's relaxation began in space group P6_3mc with 18 atoms in the primitive cell, and ended within 0.03 Å of the higher symmetry of space group P6_3/mmc."]}, "run_times": {"this_property": ["r²SCAN single point (18 atoms, 216 k-points): 14 s on 4 vCPUs (AMD EPYC).", "r²SCAN single point, 60 runs: from 9 s (18 atoms, 216 k-points) to 69 s (108 atoms, 36 k-points) on 16 vCPUs (AMD EPYC), summing to 31 min.", "r²SCAN DFPT permittivity and Born charges with their ground state (18 atoms, 128 k-points, further k-points of its own for the field's response): 12 s on 16 vCPUs (AMD EPYC).", "phonopy, phonon spectrum and thermal properties from given force constants (18 atoms): 4 s on 4 vCPUs (AMD EPYC).", "phonopy, phonon density of states from given force constants (18 atoms): 3 s on 4 vCPUs (AMD EPYC).", "phonopy, phonon dispersion from given force constants (18 atoms): 2 s on 4 vCPUs (AMD EPYC).", "Together these used 8.5 vCPU-hours."]}}